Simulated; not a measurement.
{"series": "Ru(CH2CHCH2)2(cod)* + O* → Ru(CH2CHCH2)(CH2CHCH)(cod)* + OH* (cod is 1,5-cyclooctadiene, C8H12) on Ru(0001)", "what_changes": "the layer that covers the face", "about": "These values are gathered from the members' own records, and the series may have further members that aren't given here. A pair of members is compared in the methods that have both. The methods disagree on it if two put it in opposite orders, each by more than any stated margin, and it's otherwise too close to tell if one is within that margin. Signs are counted likewise. A percentage is null where the mean size is within the margin. Agreement between methods doesn't show that they're right.", "quantities": [{"quantity": "the top above the reactants, in eV", "methods_and_checks": ["Plane-wave PAW DFT. rev-vdW-DF2 made the structures and vibrations, from starts that learned potentials proposed, and r²SCAN+rVV10, optB88-vdW and RPBE are single points on those structures. optB88-vdW is close kin to rev-vdW-DF2, so their agreement shows little. RPBE has no dispersion, so it binds large fragments too weakly, to the slab and to each other. A star marks what is adsorbed. Energies are electronic, with no zero-point energy unless they say so. PET-MAD ran with D3 dispersion. A covered cell keeps its whole layer, and no barrier to getting through that is counted. Against 15 barriers of small molecules on Ru, Rh, Ir and NiAl, derived from measurements (three are those of functionals that match molecular beams, one of them RPBE), the mean absolute error was 0.41 eV (46% of the mean size) in rev-vdW-DF2, 0.50 (55%) in r²SCAN+rVV10, 0.35 (39%) in optB88-vdW and 0.16 (18%) in RPBE. On average rev-vdW-DF2 put the 7 from the gas 0.56 eV (77%) too low, the 5 splittings on the surface 0.29 eV (31%) too low and the 3 recombinations 0.28 eV (22%) too high. In rev-vdW-DF2, 29 differences between them of over 0.2 eV (0.87 on average) were 58% off, and 86% had the right sign. So rev-vdW-DF2 missed our pass mark (0.2 eV and 25%, with differences under 50% off and 85% right in sign). RPBE met it. Trends between faces are barely tested. No measured case had a halogen, a precursor or a large ligand, or was on Mo or a silicide. That check is of clean faces. Among spectators only two values were checked, water's binding among O on Ru and CO's barrier to burning among O on Rh (with 0.44 of a layer, against the measured 0.5), and the mean absolute error was 0.18 eV (20% of the mean size) in rev-vdW-DF2, 0.33 (37%) in r²SCAN+rVV10, 0.18 (21%) in optB88-vdW and 0.27 (30%) in RPBE. These are too few for a pass."], "members": [{"member": "none", "r²SCAN+rVV10": 1.33, "optB88-vdW": 1.35, "RPBE": 1.25}, {"member": "O*, 12 in the cell, or 7.5 a nm²", "note": "Its own record lists doubts.", "rev-vdW-DF2": 1.39, "r²SCAN+rVV10": 1.55, "optB88-vdW": 1.38, "RPBE": 1.39}]}]}